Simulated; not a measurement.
{"formula": "Cu2CdSiSeS3", "space_group": "Cm", "property": "spin–orbit splittings at the band edges", "method": {"name": "r²SCAN with spin–orbit coupling", "program": "dft", "known_error": "In our tests on 11 semiconductors with no atom heavier than tellurium, r²SCAN's split-off energies were typically 5% under the measured ones (in Carrier and Wei, arXiv:cond-mat/0403409), while its gaps are usually too narrow, and its spin splittings have had only one test against measurement (Sakano et al., arXiv:1205.3005)."}, "notes": ["The bands, and so the gap, were made self-consistent with spin–orbit coupling, with no atom moved.", "Coordinates of k are in the reciprocal axes of the conventional cell.", "The remaining notes are on the crystal's structure and ground state.", "r²SCAN puts Cu's and Ag's filled d levels too high, so such a compound's gap is typically 0.6 to 1.1 eV too narrow, and can close."], "caution": "Some of these results are doubtful; see the notes after them.", "structure": {"cell": {"a": 7.822, "b": 7.806, "c": 6.472, "beta": 126.49}, "sites": [["Cu", "4b", 0, 0.2357, 0], ["Cd", "2a", 0.4908, 0, 0.4784], ["Si", "2a", 0.9814, 0, 0.4807], ["Se", "2a", 0.3444, 0, 0.7538], ["S", "2a", 0.8946, 0, 0.7396], ["S", "4b", 0.3595, 0.2823, 0.2266]], "relaxed_in": "r²SCAN", "starting_structure": "a calculated one from the Open Quantum Materials Database"}, "values": {"r²SCAN_gap_without_the_coupling_eV": 1.24, "r²SCAN_gap_with_the_coupling_eV": 1.24, "valence_top_at": "near k = (0.01, 0, 0)", "conduction_bottom_at": "near k = (0.01, 0, 0)", "valence_spin_splitting_meV": 1, "valence_spin_splitting_coefficient_α_eV_Å": 0.09, "conduction_spin_splitting_meV": 1, "conduction_spin_splitting_coefficient_α_eV_Å": 0.12}, "ground_state": {"method": "r²SCAN", "program": "dft", "energy_above_hull_meV_per_atom": 14, "magnetic_order": "none"}, "notes_on_the_results": {"notes": ["r²SCAN's gap with the coupling, 1.24 eV, is well under HSE06's with spin–orbit coupling, 2.09, which can make the spin splittings many times too large.", "Without the coupling, the valence edge at Γ has three levels within 122 meV. With it, the second pair of levels there lies 21 meV lower than the first, and the third 129 meV lower. The closest fit to one threefold level has a split-off energy of 26 meV. That doesn't count as a value, since unrelated levels can fit so small an energy by chance.", "Without the coupling, the conduction edge isn't a threefold level that lies clear of the other bands, so it gets no split-off energy.", "Spins at the valence edge: the band's two branches lie 1.4 meV apart. The edge lies 0.008 Å⁻¹ from Γ, where time reversal makes them meet, and under 1 meV higher than the band there. Near Γ they part by 2αk, with a linear coefficient α of 0.09 eV Å across [3 0 2] and next to nothing along it. The spins mix Rashba's pattern with Dresselhaus's. Their component along any one axis makes up at most 88% of their squared length, with each direction of k weighted by its splitting squared. But the spin–orbit field that splits the branches keeps less to one axis than the spins do, since they follow it more fully along some axes than along others. The field's share, which is the largest α² over the sum of α² along α's three principal axes, is 69%, and counts as the overall share.", "Spins at the conduction edge: the band's two branches lie within 1 meV of each other. Near Γ they part by 2αk, with a linear coefficient α of 0.12 eV Å roughly along [1 0 0] and next to nothing across it. The spins keep mostly to one axis, along [0 1 0]. Their component along it makes up 94% of their squared length, with each direction of k weighted by its splitting squared."]}, "run_times": {"this_property": ["r²SCAN+SOC single point with band energies (8 atoms, 60 k-points, with a search for the band edges): 2.9 min on 16 vCPUs (AMD EPYC)."]}}